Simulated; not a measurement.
{"formula": "LaCeGeCl2", "space_group": "P3m1", "property": "refractive index and optical absorption", "method": {"name": "r²SCAN+rVV10 by independent particles, moved to HSE06's gap, without excitons, local fields, phonons or spin–orbit coupling", "program": "dft", "known_error": "We have no test on magnets, and in our tests on 54 other crystals with direct gaps over 1.2 eV, it missed the refractive index measured below the gap by 3% on average."}, "notes": ["Spin–orbit coupling, which is left out, splits a partly filled f shell, and may change the gap and this spectrum markedly.", "The onsets share the error of HSE06's gap. We have no test on such magnets, and in our tests on 44 magnetic insulators of 3d metals HSE06 missed the measured gap by 0.7 eV on average.", "The remaining notes are on the crystal's structure and ground state.", "r²SCAN leaves the 4f electron of trivalent Ce at the Fermi level, which can make an insulator a metal. A partly filled 4f shell has several states in r²SCAN, and a calculation can end in one that is up to 0.1 eV per atom above the lowest.", "Beside the open 4f shell of trivalent Ce, Eu or Yb, the gap in r²SCAN+rVV10 usually opens at the 4f levels, and was 4 to 8 times too narrow in our tests on five oxides.", "r²SCAN+rVV10 can choose the wrong magnetic order, or give one to a crystal that really has none."], "caution": "Some of these results are doubtful; see the notes after them.", "values": {"refractive_index_at_long_wavelengths": 3.1, "electronic_permittivity": 9.59, "refractive_index_at_589_nm": 2.89, "refractive_index_at_589_nm_by_polarisation": {"across c": 2.75, "along c": 3.32}, "birefringence_at_long_wavelengths": 0.46, "birefringence_at_589_nm": 0.668, "abbe_number": null, "onset_of_direct_absorption_at_1_per_μm_eV": 1.17, "onset_above_band_gap_eV": 0.42, "onset_of_direct_absorption_at_10_per_μm_eV": 1.35, "direct_absorption_at_589_nm_per_μm": 29, "efficiency_of_an_ideal_solar_cell_0.5_μm_thick_by_direct_absorption_percent": 19.9}, "structure": {"cell": {"a": 4.413, "c": 8.53}, "sites": [["La", "1a", 0, 0, 0], ["Ce", "1b", "1/3", "2/3", 0.3966], ["Ge", "1c", "2/3", "1/3", 0.1998], ["Cl", "1a", 0, 0, 0.5624], ["Cl", "1b", "1/3", "2/3", 0.8266]], "relaxed_in": "r²SCAN+rVV10", "starting_structure": "a calculated one from the Open Quantum Materials Database"}, "ground_state": {"method": "r²SCAN+rVV10", "program": "dft", "energy_above_hull_meV_per_atom": 0, "magnetic_order": "antiferromagnetic"}, "notes_on_the_results": {"notes": ["Every transition is moved up by 0.47 eV, which makes the least direct gap 0.79 eV, as in HSE06. The band gap in HSE06 is 0.75 eV, and without phonons nothing is absorbed between the two.", "The transition across r²SCAN+rVV10's least direct gap is weak: its Kane energy 2|p|²/m is 0.01 eV, as a mean over polarisations. The first transition at that point whose mean Kane energy is 1 eV or more lies 0.44 eV higher.", "Direct absorption that is under 1 per μm, but can still matter in a thick piece, begins at the least direct gap of 0.79 eV.", "Some polarisation reaches 1 per μm at 1.14 eV, and at 1.50 eV all of them do, a spread of 0.36 eV. By axis, it is first reached at 1.14 eV across c and 1.50 eV along c.", "Up to 8 eV, the mean ε₂, smoothed by 0.1 eV, has peaks of 9.4 at 1.7 eV, 8.7 at 2.4 eV, 8.8 at 5.2 eV and 8.1 at 7.0 eV.", "Light of 589 nm lies above the direct gap, so the index there is the real part of a complex one, which we haven't tested and which can change fast with the wavelength. The mean index doesn't rise from 656 nm to 486, where it is 3.06 and 2.28, so it has no Abbe number.", "Sunlight (AM1.5G) offers 57.6 mA/cm² above the band gap of 0.75 eV, of which a film 500 nm thick on a mirror, with no reflection at its front, absorbs 46.2. With only the radiative loss of a perfect absorber with that gap, a film's efficiency would be 19.9%. That is as uncertain as the absorption near the edge.", "The shift exceeds the gap that it corrects, so the strength of the absorption near the edge is uncertain. Where that absorption is strong, the index is uncertain too, even at long wavelengths. In a magnet one shift for all transitions is crude, and those within an ion's own shell, which colour many such crystals, are missing. Local fields would lower the index and the absorption most for light polarised perpendicular to its layers. In our tests on four layered semiconductors, that index less the one within the layers was 0.2 to 0.6 too high, so a large birefringence may be half the real one, and a small one many times too small or of the wrong sign. r²SCAN+rVV10 misplaces the f levels of La and Ce, so the transitions from or to them are unreliable.", "The order of its spins splits polarisations that the given structure makes alike, so the spread of the onsets is unsure, and the birefringence may owe something to that order.", "The remaining notes are on the crystal's structure and ground state.", "The crystal's relaxation moved far from the starting structure."]}, "run_times": {"this_property": ["HSE06 single point with band energies, 2 runs (10 atoms, 36 k-points, bands at 3 k-points, spin-polarised): 5.4 to 9.7 min each on 16 vCPUs (AMD EPYC).", "PBEsol+U single point, 3 runs (10 atoms, 10 k-points, spin-polarised): 11 to 48 s each on 4 vCPUs (AMD EPYC), summing to 1.7 min.", "PBEsol+U search for the lowest filling of the orbitals (10 atoms, 10 k-points, spin-polarised, light settings): 33 s on 4 vCPUs (AMD EPYC).", "r²SCAN+rVV10 single point with independent-particle optics, 2 runs (10 atoms, 288 k-points, spin-polarised): 4.0 min (1 k-point for the optics, 62 empty bands) and 32 min (100 empty bands, k·p interpolation between the k-points) on 16 vCPUs (AMD EPYC).", "Together these used 14 vCPU-hours."]}}